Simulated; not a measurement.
{"formula": "Sr3Fe2RuO9", "space_group": "P4/mmm", "property": "Mössbauer parameters", "of": {"nucleus": "99Ru"}, "method": {"name": "r²SCAN", "program": "dft", "known_error": "In our tests its isomer shifts missed 11 measured ones by 0.06 mm/s on average, of a range of 1.9."}, "notes": ["The parameters are for atoms at rest. Velocities are for the γ ray of 89.4 keV. They are calculated without the U, on the structure and in the magnetic order that r²SCAN+U gave. The coupling is eQVzz, for the excited level's tabulated quadrupole moment Q of +231 mb (Stone, IAEA, INDC(NDS)-0833, 2021).", "The hyperfine field rests on the calculated magnetic order, leaves out its orbital and dipolar parts, which can be as large, and isn't given as a value. In our tests on two oxides, with parallel spins, it was 0.9 and 2.9 times the measured one.", "The isomer shift is against Ru metal, from the density at the nucleus by a straight line that is fitted to the measured shifts of 11 sites. Four of those are complex ions, which we calculated in salts of our own choice. We haven't compared this nucleus's calculated couplings with measured ones.", "The gradients are those of the magnetic state, whose order, uneven filling of the orbitals or slight distortion can give a site a gradient or an asymmetry that the structure's symmetry forbids.", "The gradient at Ru depends on how its open d shell is filled, which spin–orbit coupling, left out here, can change. In our tests on four salts of Fe with nearly degenerate d orbitals, the splittings were mostly 1.6 to 3 times too large.", "The remaining notes are on the crystal's structure and ground state.", "r²SCAN+U can choose the wrong magnetic order, or give one to a crystal that really has none."], "caution": "The crystal's structure or ground state is in some doubt; see the notes after the results.", "values": {"sites": {"Ru": {"isomer_shift_mm_per_s": 0.0, "quadrupole_coupling_mm_per_s": -0.8, "Vzz_1e21_V_per_m2": -10.3, "asymmetry": 0.07, "Vzz_axis": "along c (towards a neighbouring O)", "contact_hyperfine_field_T": null}}}, "structure": {"cell": {"a": 3.858, "c": 12.054}, "sites": [["Sr", "1a", 0, 0, 0], ["Sr", "2g", 0, 0, 0.3191], ["Fe", "2h", 0.5, 0.5, 0.1598], ["Ru", "1d", 0.5, 0.5, 0.5], ["O", "1c", 0.5, 0.5, 0], ["O", "2e", 0, 0.5, 0.5], ["O", "2h", 0.5, 0.5, 0.3403], ["O", "4i", 0, 0.5, 0.1692]], "relaxed_in": "r²SCAN+U (U = 2.5 eV on Fe)", "starting_structure": "a calculated one from the Materials Project"}, "ground_state": {"method": "r²SCAN+U", "program": "dft", "energy_above_hull_meV_per_atom": 37, "magnetic_order": "antiferromagnetic"}, "notes_on_the_results": {"notes": ["At Ru the calculation gives a contact hyperfine field of size 45.2 T.", "By Löwdin's projections, Ru's d orbitals hold 6.00 electrons, and dxy + dx²−y² − (dxz + dyz)/2 − dz² is −0.10, with z along the axis of Vzz. These counts move charge from anions to cations, so they compare only between sites with like neighbours, and to about 0.03 electron. A positive imbalance makes Vzz more positive, but uneven p orbitals, which aren't counted, often outweigh it.", "The remaining notes are on the crystal's structure and ground state.", "Another structure of this formula, one from Alexandria in space group P-3m1, lies 17 meV per atom below the crystal.", "In its magnetic order, a distortion strains the crystal by up to 0.2% and shifts atoms by up to 0.02 Å, which is averaged out in the structure that is given.", "The electrons with a U may settle in several states, and this is the lowest that a search found in this cell.", "The crystal comes out as a metal with its U, which suits insulators: a U favours moments, and an order of charges or orbitals that would open a gap can be missed.", "The ground state leaves out spin–orbit coupling, which is strong on Ru, and can change or remove the moments, and with them the order and any gap."]}, "run_times": {"this_property": ["r²SCAN single point (30 atoms, 24 k-points, spin-polarised): 1.9 min on 4 vCPUs (Intel Xeon).", "r²SCAN single point, 2 runs (30 atoms, 264 k-points, spin-polarised): 3.0 min each on 16 vCPUs (Intel Xeon).", "r²SCAN single point with electric field gradients, 2 runs (30 atoms, spin-polarised): 1.8 min (144 k-points) and 3.6 min (336 k-points) on 16 vCPUs (Intel Xeon).", "Together these used 3.2 vCPU-hours."]}}